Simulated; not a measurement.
{"formula": "Sc3Cu2Al4", "space_group": "C2/m", "property": "Bader charges", "method": {"name": "r²SCAN, with Bader's analysis of the density", "program": "our DFT code", "known_error": "In our tests on over 100 crystals, our DFT code's and VASP's mean charges of an element differed by 0.01 e in the median, and by about 0.3 e at most, in perchlorates, where our DFT code's match a calculation with all the electrons."}, "notes": ["Sites are numbered by element in the order of the structure's list, and are given only where an element's atoms differ by 0.05 e or more.", "A Bader charge is not an oxidation state: in a salt it's usually smaller, and in an alloy it also counts how the atoms share the space.", "Our own script averages the atoms' charges, and gives any maximum of the density on a bond between two like atoms of a non-metal or metalloid to those atoms.", "Electrons between the atoms, as in an electride, count as an atom's unless the density has a maximum there."], "structure": {"cell": {"a": 9.879, "b": 4.345, "c": 8.153, "beta": 116.65}, "sites": [["Sc", "2a", 0, 0, 0], ["Sc", "4i", 0.3321, 0, 0.3389], ["Cu", "4i", 0.3963, 0, 0.7263], ["Al", "4i", 0.0474, 0, 0.3748], ["Al", "4i", 0.2766, 0, 0.9329]], "relaxed_in": "r²SCAN", "starting_structure": "a calculated one from the Alexandria database"}, "values": {"mean_charges_e": {"Sc": 1.46, "Cu": -1.83, "Al": -0.18}, "charges_of_unlike_sites_e": {"Al1": -0.02, "Al2": -0.34}, "mean_basin_volumes_Å3": {"Sc": 11.8, "Cu": 23.6, "Al": 18.5}}, "ground_state": {"method": "r²SCAN", "program": "our DFT code", "energy_above_hull_meV_per_atom": 54, "magnetic_order": "none"}, "run_times": {"this_property": ["Our DFT code, r²SCAN single point with Bader charges (9 atoms, 576 k-points): 14 s on 16 vCPUs (AMD EPYC)."]}}